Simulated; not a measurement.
{"formula": "TlAsO3", "space_group": "R-3", "property": "effective masses", "method": {"name": "r²SCAN+rVV10 without spin–orbit coupling or phonons, as the bare bands' conductivity masses, averaged over each edge's carriers at 300 K", "program": "The DFT code and BoltzTraP2 26.3.1", "known_error": "In our tests against HSE06 with spin–orbit coupling, r²SCAN's mean masses were 8% off for the electrons of 12 semiconductors and 13% off for the holes of nine, which were mostly too light."}, "notes": ["A carrier's mass is the harmonic mean over directions.", "The distance to the next band is the least at one k-point, among the states within 0.1 eV of the edge.", "Spin–orbit coupling on its heavy atoms can change the masses markedly.", "Coordinates of k are in the reciprocal axes of the conventional cell.", "The remaining notes are on the crystal's structure and ground state.", "The gap in r²SCAN+rVV10 is typically 20 to 30% too narrow, by our tests.", "With spin–orbit coupling a gap in r²SCAN+rVV10 is usually too narrow, so it needn't be nearer the real one than the gap without."], "values": {"electron_mass_mₑ": 0.88, "electron_masses_by_direction_mₑ": {"in the ab plane": 0.64, "along c": 3.9}, "electron_density_of_states_mass_mₑ": 3.3, "effective_density_of_conduction_states_at_300_K_per_cm3": 1.5e+20, "conduction_bottom_at": "near k = (0.33, 0.29, 0.33)", "distance_to_the_next_conduction_band_eV": 1.14, "hole_mass_mₑ": 0.52, "hole_masses_by_direction_mₑ": {"in the ab plane": 0.9, "along c": 0.28}, "hole_density_of_states_mass_mₑ": 0.6, "effective_density_of_valence_states_at_300_K_per_cm3": 1.2e+19, "valence_top_at": "Γ", "distance_to_the_next_valence_band_eV": 1.83}, "structure": {"cell": {"a": 4.878, "c": 22.651}, "sites": [["Tl", "6c", 0, 0, 0.1181], ["As", "6c", 0, 0, 0.3333], ["O", "18f", 0.0001, 0.3822, 0.0456]], "relaxed_in": "r²SCAN+rVV10", "starting_structure": "a calculated one, made by putting other elements into a structure from the Materials Project or the Crystallography Open Database and relaxing it with the learned potential PET-OMat"}, "ground_state": {"method": "r²SCAN+rVV10", "program": "dft", "energy_above_hull_meV_per_atom": 0, "magnetic_order": "none"}, "run_times": {"this_property": ["r²SCAN+rVV10 single point with band energies, 3 runs (10 atoms, 64 k-points): from 6 s (bands at 68 k-points) to 7 s (bands at 16 k-points) on 4 vCPUs, summing to 19 s.", "r²SCAN+rVV10 single point with band energies, 4 runs (10 atoms, 64 k-points): from 5 s to 8 s (both of those: bands at 320 k-points) on 16 vCPUs, summing to 28 s.", "BoltzTraP2, band interpolation and Boltzmann transport (10 atoms, 2 bands, 577 irreducible k-points): 43 s on 4 vCPUs (AMD EPYC).", "Together these used 12 vCPU-minutes."]}}